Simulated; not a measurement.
{"formula": "Mg2NbIr", "space_group": "F-43m", "property": "Mössbauer parameters", "of": {"nucleus": "193Ir"}, "method": {"name": "r²SCAN", "program": "dft", "known_error": "In our tests its isomer shifts missed 7 measured ones by 0.12 mm/s on average, of a range of 2.5, but none was in an alloy."}, "notes": ["The parameters are for atoms at rest. They are calculated with harder PAW data than usual. Velocities are for the γ ray of 73 keV.", "The isomer shift is against Ir metal, from the density at the nucleus by a straight line that is fitted to the measured shifts of 7 sites. So few sites make the known error itself unsure, and five of them are complex ions, which we calculated in salts of our own choice.", "The values leave out spin–orbit coupling.", "The remaining notes are on the crystal's structure and ground state.", "In an intermetallic compound, boride, carbide or silicide of a transition metal, the gap in r²SCAN can be too wide as well as too narrow."], "structure": {"cell": {"a": 6.397}, "sites": [["Mg", "4a", 0, 0, 0], ["Mg", "4c", 0.25, 0.25, 0.25], ["Nb", "4b", 0.5, 0.5, 0.5], ["Ir", "4d", 0.75, 0.75, 0.75]], "relaxed_in": "r²SCAN", "starting_structure": "a calculated one from the Open Quantum Materials Database"}, "values": {"sites": {"Ir": {"isomer_shift_mm_per_s": 1.27, "quadrupole_splitting_mm_per_s": 0}}}, "ground_state": {"method": "r²SCAN", "program": "dft", "energy_above_hull_meV_per_atom": 63, "magnetic_order": "none"}, "notes_on_the_results": {"notes": ["By Löwdin's projections, Ir's d orbitals hold 8.16 electrons. These counts move charge from anions to cations, so they compare only between sites with like neighbours, and to about 0.03 electron."]}, "run_times": {"this_property": ["r²SCAN single point with electric field gradients (4 atoms, 8×8×8 k-mesh, 800 eV cutoff): 11 s on 4 vCPUs (Intel Xeon).", "r²SCAN single point (4 atoms, 8×8×8 k-mesh): 4 s on 4 vCPUs (Intel Xeon).", "Together these used 60 vCPU-seconds."]}}